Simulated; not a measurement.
{"reaction": "SnF2Cl2 → SnFCl2 + F", "what": "Loss of F from dichlorodifluorotin as a radical, in the gas", "about": "Each species is calculated as one uncharged molecule in vacuum, in its lowest form found, whatever its form in a real solid, liquid or vapour. Molecules are chosen to fill series, and some have never been made.", "series": ["Loss of F from MF2Cl2 as a radical, in the gas", "Loss of X from SnCl2X2 as a radical, in the gas", "Loss of F from SnF2Z2 as a radical, in the gas", "Loss of F from SnFₙCl₄₋ₙ as a radical, in the gas"], "method": {"program": "The DFT code, in Gaussian basis sets, with all electrons and scalar relativity (X2C).", "structures": "Shapes, conformers and spins were searched with the learned potential OrbMol-v2. The lowest few of each spin were then relaxed in PBE0-D3(BJ), which also gave the harmonic vibrations. That used x2c-TZVPPall on C and H, and the energies' basis on other atoms.", "energies": "Single points on those structures, each with a search for lower electronic states, in x2c-TZVPPall (quadruple zeta from K on) with added diffuse functions, and with no counterpoise correction. Open shells are unrestricted, and so is a singlet where that lowers it. Each species has the spin that is lowest in ωB97M-V, which is the main method. ωB97M(2) is a double hybrid.", "CCSD(T)": "On restricted Hartree–Fock orbitals, in x2c-TZVPPall, plus MP2's change on going to x2c-QZVPPall with added diffuse functions. Hf to Hg instead have cc-pwCVTZ-PP and cc-pwCVQZ-PP, with core potentials. The valence is correlated, with any shells just under it, and the rest is frozen. It isn't extrapolated to a complete basis.", "thermal_terms": "An ideal gas at 1 bar, of rigid rotors with PBE0-D3(BJ)'s unscaled harmonic vibrations. The entropy of modes under about 100 cm⁻¹ is damped by Grimme's formula. Only one conformer counts, so entropies and free energies of floppy molecules are rough. All the methods share these terms, and the spin–orbit shift.", "charges_and_bond_orders": "Intrinsic charges and spin populations come from the DFT code's own form of intrinsic atomic orbitals, and bond orders are Wiberg–Mayer indices in similar orbitals.", "spin_orbit_coupling": "Its shift is that of self-consistent two-component PBE0, in a triple-zeta basis with spin–orbit core potentials on heavy atoms. A light degenerate radical has its first-order lowering instead, and a free F, Cl or Br atom has its hydride's shift plus that lowering (an atom's from the DFT code's built-in PBE atom)."}, "check_against_measurements": "On 36 measured main-group bond enthalpies (nearly all to H, halogens or alkyls, and none of them to Ga or In), ωB97M-V is off by a mean of 10 kJ/mol (3.1%), and passes the marks that were set beforehand. Its changes between like molecules are 18% off, and 40 of the 40 clear ones have the right sign. The other methods' mean errors are PBE0-D3(BJ) 4.7% on 39, r²SCAN-D4 5.4% on 39, ωB97M(2) 3.3%, CCSD(T) 3.3% on 38. Cases that the two ωB97M functionals were probably fitted to don't count for those.", "check_of_the_search": "Of 139 random reactions that were searched again, with 2.5 times the effort and other random starts, 0 of 263 species and 2 of 32 saddles came out over 4 kJ/mol lower. The largest fall in a barrier was 41 kJ/mol (13%). The reaction enthalpies moved by a mean of 0.1 kJ/mol (0.04%). That leaves out 1 whose repeat hadn't ended.", "products_less_reactants": {"enthalpy_at_298_K_kJ_per_mol": {"ωB97M-V": 449.5, "PBE0-D3(BJ)": 433.7, "r²SCAN-D4": 443.1, "ωB97M(2)": 454.4, "CCSD(T)": 453.5}, "agreement": "The 5 values agree on its sign. They span 21 kJ/mol, or 5% of ωB97M-V's.", "its_parts_kJ_per_mol": {"ωB97M-V electronic energy": 455.0, "spin–orbit shift": -1.9, "PBE0-D3(BJ) zero-point energy": -6.8, "heating to 298 K": 3.2}, "PBE0-D3(BJ)_entropy_at_298_K_J_per_mol_K": 146, "ωB97M-V_Gibbs_energy_at_1_bar_kJ_per_mol": {"298 K": 406, "500 K": 376, "700 K": 346}, "D3(BJ)_dispersion's_part_of_PBE0's_value_kJ_per_mol": 1.9}, "the_broken_bond_in_PBE0-D3(BJ)": {"ligand": "F", "distances_Å": {"Sn–F": 1.889}, "bond_order": 0.62, "relaxed_force_constant_N_per_m": 421, "ligand's_intrinsic_charge_e": -0.57, "ligand's_Bader_charge_e": -0.69, "electronic_energy_to_part_the_unrelaxed_fragments_kJ_per_mol": 447, "their_relaxation_afterwards_kJ_per_mol": {"the rest": -10, "the ligand": 0}}, "ceilings_on_the_rate": {"method": "A rough ceiling, as no path was searched: the equilibrium constant, times the rate at which the two products would rejoin if every collision of hard spheres 5 Å across did so, and at most kT/h. A barrier to rejoining, a change of spin or the need to line up makes the real rate lower, perhaps by powers of ten. It's the forward rate alone, in the high-pressure limit, so a small molecule at a reactor's pressure can be far slower, and a surface far faster. The rates aren't checked against measurements, and an error of 10 kJ/mol changes one 8-fold at 300 °C. The methods share their entropies, whose error can be tenfold too, and isn't in the spread.", "200 °C": {"log10_of_the_rate_per_s": {"ωB97M-V": -32.0, "PBE0-D3(BJ)": -30.2, "r²SCAN-D4": -31.3, "ωB97M(2)": -32.5, "CCSD(T)": -32.4}, "spread_across_methods_in_powers_of_ten": 2.3, "in_ωB97M-V": {"set_by": "the products' parting", "ΔH_kJ_per_mol": 450, "log10_of_the_prefactor_of_exp(−ΔH/RT)_per_s": 17.7}}, "300 °C": {"log10_of_the_rate_per_s": {"ωB97M-V": -23.4, "PBE0-D3(BJ)": -21.9, "r²SCAN-D4": -22.8, "ωB97M(2)": -23.8, "CCSD(T)": -23.7}, "spread_across_methods_in_powers_of_ten": 1.9, "in_ωB97M-V": {"set_by": "the products' parting", "ΔH_kJ_per_mol": 450, "log10_of_the_prefactor_of_exp(−ΔH/RT)_per_s": 17.6}}, "400 °C": {"log10_of_the_rate_per_s": {"ωB97M-V": -17.3, "PBE0-D3(BJ)": -16.1, "r²SCAN-D4": -16.8, "ωB97M(2)": -17.7, "CCSD(T)": -17.6}, "spread_across_methods_in_powers_of_ten": 1.6, "in_ωB97M-V": {"set_by": "the products' parting", "ΔH_kJ_per_mol": 450, "log10_of_the_prefactor_of_exp(−ΔH/RT)_per_s": 17.6}}}, "species": [{"species": "SnF2Cl2", "name": "dichlorodifluorotin", "formula": "Cl2F2Sn", "spin": "singlet", "starts_relaxed": {"by the learned potential": 16, "by DFT, until clearly higher": 3}, "in_PBE0-D3(BJ)": {"bonds_to_the_centre": [{"ligand": "F", "count": 2, "distances_Å": {"Sn–F": 1.889}, "bond_order": 0.62, "relaxed_force_constant_N_per_m": 421, "ligand's_intrinsic_charge_e": -0.57}, {"ligand": "Cl", "count": 2, "distances_Å": {"Sn–Cl": 2.273}, "bond_order": 0.9, "relaxed_force_constant_N_per_m": 268, "ligand's_intrinsic_charge_e": -0.31}], "angles_degrees": {"Cl–Sn–Cl": [114], "Cl–Sn–F": [109], "F–Sn–F": [105]}, "centre's_charge_e": {"intrinsic": 1.77, "Bader": 2.39}, "dipole_moment_D": 1.52, "highest_filled_level_eV": -10.22, "orbital_gap_eV": 6.94, "zero_point_energy_kJ_per_mol": 16.9, "entropy_at_298_K_J_per_mol_K": 360, "strongest_harmonic_infrared_bands_[cm⁻¹,km/mol]": [[136, 13], [171, 62], [392, 16], [421, 76], [661, 154]], "atoms_Å": "Sn 0.000 0.000 0.000; F 1.415 -0.978 -0.779; F 0.632 1.775 0.127; Cl -0.405 -0.803 2.087; Cl -1.802 -0.058 -1.383"}}, {"species": "SnFCl2", "name": "dichlorofluorotin", "formula": "Cl2FSn", "spin": "doublet", "⟨S²⟩_in_ωB97M-V": 0.755, "starts_relaxed": {"by the learned potential": 16, "by DFT, until clearly higher": 3}, "in_PBE0-D3(BJ)": {"bonds_to_the_centre": [{"ligand": "F", "count": 1, "distances_Å": {"Sn–F": 1.917}, "bond_order": 0.64, "relaxed_force_constant_N_per_m": 360, "ligand's_intrinsic_charge_e": -0.57}, {"ligand": "Cl", "count": 2, "distances_Å": {"Sn–Cl": 2.327}, "bond_order": 0.91, "relaxed_force_constant_N_per_m": 208, "ligand's_intrinsic_charge_e": -0.33}], "angles_degrees": {"Cl–Sn–Cl": [110], "Cl–Sn–F": [105]}, "centre's_charge_e": {"intrinsic": 1.23, "Bader": 1.74}, "centre's_intrinsic_spin_population": 0.61, "dipole_moment_D": 2.4, "highest_filled_level_eV": -7.99, "orbital_gap_eV": 2.8, "zero_point_energy_kJ_per_mol": 10.2, "entropy_at_298_K_J_per_mol_K": 347, "strongest_harmonic_infrared_bands_[cm⁻¹,km/mol]": [[138, 20], [351, 22], [371, 78], [611, 85]], "atoms_Å": "Sn 0.000 0.000 0.000; F -0.152 1.473 -1.217; Cl -1.334 0.565 1.821; Cl 2.238 -0.044 0.636"}}, {"species": "F", "name": "fluorine atom", "formula": "F", "smiles": "[F]", "spin": "doublet", "⟨S²⟩_in_ωB97M-V": 0.752}], "run_times": ["search over shapes, conformers and spins, with the learned potential OrbMol-v2, 2 runs (4 to 5 atoms): 13 to 22 s each on 4 vCPUs (AMD EPYC).", "PBE0-D3(BJ) relaxations and vibrations, in the DFT code, 3 runs (1 to 5 atoms): 4 to 239 s each on 4 vCPUs (AMD EPYC).", "single points in four functionals, with PBE0's charges and bond orders, in the DFT code, 3 runs (1 to 5 atoms): 3 to 50 s each on 4 vCPUs (AMD EPYC).", "PBE0 single points without and with spin–orbit coupling, in the DFT code, 3 runs (2 to 5 atoms): 3 to 32 s each on 4 vCPUs (AMD EPYC).", "CCSD(T) in a triple-zeta basis, and MP2 in a quadruple-zeta one, in the DFT code, 2 runs (4 to 5 atoms): 41 to 43 s each on 8 vCPUs (AMD EPYC).", "CCSD(T) in a triple-zeta basis, and MP2 in a quadruple-zeta one, in the DFT code (1 atoms): 4 s on 4 vCPUs (AMD EPYC).", "PBE0-D3(BJ) single points of the two unrelaxed fragments, in the DFT code (4 atoms): 6 s on 4 vCPUs (AMD EPYC)."]}